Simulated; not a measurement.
{"material": "amorphous Si₇₂H₂₃N₅ at 2.150 g/cm³", "nominal_atomic_percent": {"H": 23.0, "N": 5.0, "Si": 72.0}, "how_its_cells_were_made": "Learned potentials (NEPs) cooled 6 melts of about 121 atoms (starting temperature 2000 to 2300 K) at 4.5 to 78 K/ps, at the stated density. Of several coolings of each, the amorphous one of lowest energy was annealed by the learned potential PET-MAD. The amorphous ones were 6 from NEP89. VASP, in r²SCAN+rVV10 without spin, then relaxed each glass's atoms at 0 K. Springs hindered gas molecules from forming while it was hot. The density is an input. So fast a quench leaves far more dangling bonds than a real film has, and the composition may really crystallise or unmix.", "cell": "Number 1 of 6. One cell's values scatter about the glass's.", "atoms_in_the_cell": {"H": 28, "N": 6, "Si": 87}, "structure": {"method": "A learned potential's quench, last relaxed in r²SCAN+rVV10 by our DFT code.", "cubic_cell_side_angstrom": 12.544, "positions_angstrom": {"H": [[8.5, 3.86, 0.82], [7.51, 6.16, 1.77], [11.29, 2.01, 4.92], [12.32, 5.13, 3.16], [11.07, 7.25, 1.34], [10.35, 3.8, 3.82], [1.37, 8.14, 2.04], [2.7, 9.3, 0.06], [8.57, 8.26, 0.93], [12.5, 4.51, 10.38], [5.79, 9.28, 12.36], [8.45, 3.84, 10.84], [2.4, 6.16, 8.06], [8.99, 6.86, 11.62], [3.13, 8.01, 2.18], [2.71, 6.23, 0.96], [11.38, 3.42, 2.04], [1.14, 7.29, 11.97], [5.78, 4.11, 12.23], [6.04, 6.89, 0.4], [2.17, 5.62, 11.3], [4.93, 2.37, 1.32], [1.03, 7.51, 8.07], [4.88, 7.93, 11.14], [4.79, 7.04, 8.94], [12.09, 6.09, 10.26], [10.94, 7.01, 10.96], [10.68, 2.9, 10.85]], "N": [[2.53, 9.74, 4.07], [11.71, 7.05, 10.28], [4.22, 10.64, 6.17], [7.48, 12.44, 9.1], [4.13, 0.62, 7.79], [0.57, 8.57, 2.5]], "Si": [[4.92, 11.65, 7.42], [9.2, 4.16, 7.85], [4.83, 1.74, 10.94], [4.79, 4.91, 3.11], [2.04, 3.09, 1.2], [1.76, 8.44, 8.97], [8.15, 3.06, 9.6], [8.03, 7.36, 10.58], [1.28, 11.74, 6.43], [9.33, 12.26, 6.43], [4.87, 10.4, 9.4], [3.62, 8.47, 3.51], [2.41, 4.72, 8.43], [6.02, 0.16, 12.18], [10.66, 0.49, 8.18], [0.28, 1.07, 7.4], [5.88, 8.65, 3.06], [11.71, 6.46, 6.62], [5.76, 2.9, 2.45], [12.3, 2.62, 5.84], [10.22, 10.14, 6.32], [10.19, 10.02, 2.64], [6.58, 6.41, 2.91], [9.14, 2.93, 3.89], [9.45, 0.29, 11.95], [9.45, 0.62, 4.29], [11.97, 9.83, 12.2], [2.19, 1.58, 3.0], [11.67, 8.61, 1.59], [6.59, 1.73, 6.14], [9.32, 9.03, 4.5], [1.68, 3.18, 4.73], [3.18, 3.64, 6.5], [7.85, 7.32, 6.71], [3.42, 0.81, 9.39], [1.3, 10.64, 8.52], [0.91, 9.03, 4.13], [7.2, 9.97, 4.42], [6.16, 9.88, 1.14], [0.38, 3.86, 9.08], [0.53, 8.18, 10.93], [5.29, 4.78, 10.97], [5.84, 3.18, 9.36], [5.92, 6.93, 11.46], [1.1, 7.0, 5.33], [5.91, 1.12, 3.99], [2.66, 2.43, 11.61], [6.45, 5.29, 6.75], [2.89, 11.28, 10.17], [8.83, 0.86, 9.72], [3.44, 7.23, 5.44], [12.19, 10.67, 5.21], [12.24, 2.57, 1.19], [1.14, 5.28, 3.74], [10.25, 9.64, 8.6], [1.28, 1.72, 9.48], [7.59, 12.18, 3.27], [7.2, 12.25, 7.36], [9.76, 6.89, 5.25], [9.78, 10.52, 11.82], [8.47, 9.63, 10.13], [4.62, 8.94, 6.55], [0.25, 0.51, 2.16], [11.24, 11.93, 3.46], [10.9, 7.44, 8.61], [3.03, 4.56, 10.7], [7.83, 0.66, 1.06], [7.97, 2.9, 1.83], [4.54, 5.21, 5.43], [0.72, 11.73, 0.25], [11.46, 4.21, 7.31], [3.95, 0.06, 3.34], [8.51, 9.76, 1.06], [11.16, 1.85, 11.81], [3.07, 11.13, 4.97], [7.99, 3.58, 5.92], [6.89, 9.45, 6.72], [11.74, 11.27, 9.33], [2.8, 10.79, 12.46], [2.71, 5.18, 2.02], [0.06, 0.33, 10.87], [6.8, 11.31, 10.29], [7.83, 5.73, 4.79], [4.76, 2.22, 7.39], [4.59, 11.64, 1.18], [4.09, 8.34, 8.73], [8.82, 6.38, 8.59]]}}, "density": {"method": "It's an input.", "g_per_cm3": 2.15}, "pressure": {"method": "The static pressure at that density, in r²SCAN+rVV10 by our DFT code.", "known_error": "It was within 1.5 GPa of VASP's in 19 films. It depends on the quench, and isn't a prediction of a deposited film's stress.", "gpa": 2.4}, "thermal_conductivity": {"method": "Calculated by the harmonic theory of Allen and Feldman, in r²SCAN+rVV10 without spin, by our plane-wave PAW DFT code. That relaxed the cell's atoms again at its volume, to 0.003 eV/Å, and found its force constants by perturbation theory, at 500 eV and the k-point (¼, ¼, ¼). They were interpolated to 4×4×4 wavevectors, with the long-ranged forces of the Born charges. A mode's diffusivity sums its couplings to the others by the heat flux, and we gave that sum's delta function a Gaussian's standard deviation of 1.2 meV, which is four spacings of the lower half of the modes. The modes have Bose–Einstein statistics, and the structure is frozen at every temperature. Anharmonicity, the long free paths of sound waves, any electrons' heat and a film's interfaces are left out.", "known_error": "It failed its check, and can read far too low. For 17 films of silicon nitride, silicon and carbon at room temperature, it gave a median 0.7 of the measured value, and 0.4 to 1.0 for eight in ten. It told them apart no better than one constant does. Hydrogenated silicon came out at a third of the measured value, and a bulk diamond-like carbon at under a tenth. Three carbon films read 0.8 to 1.5 at room temperature, and 0.4 to 0.9 at 100 K.", "at_300_k_w_per_m_k": 0.555, "along_x_y_and_z_at_300_k_w_per_m_k": [0.638, 0.513, 0.514], "by_temperature_w_per_m_k": {"100 K": 0.34, "150 K": 0.437, "200 K": 0.495, "250 K": 0.532, "300 K": 0.555, "400 K": 0.582, "500 K": 0.596, "600 K": 0.604}}, "dielectric_response": {"method": "Perturbation theory in r²SCAN+rVV10 by our DFT code, on a shifted 2×2×2 mesh, with the ions' part from the harmonic modes at Γ. One soft mode can dominate that part in a cell.", "known_error": "These weren't checked against measurements, and defect levels in a quenched cell's gap can inflate them. In 16 cells the electronic constant was a median 7% above that of a method in VASP, and the static one 11%.", "electronic_dielectric_constant": 13.5, "static_dielectric_constant": 15.5, "mean_born_charges_e": {"H": -0.49, "N": -2.95, "Si": 0.36}}, "run_times": ["r²SCAN+rVV10 relaxation, perturbation theory with a field and Allen–Feldman sums in our DFT code (121 atoms): 2,040 s on 16 vCPUs (AMD EPYC)."]}